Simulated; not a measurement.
{"formula": "Ba2DyBiO6", "space_group": "Fm-3m", "property": "refractive index and optical absorption", "method": {"name": "r²SCAN by independent particles, moved to HSE06's gap, without excitons, local fields, phonons or spin–orbit coupling", "program": "our DFT code"}, "notes": ["If p, d or f levels of Bi form a band edge, spin–orbit coupling mixes them, which can brighten a weak or forbidden transition, though not one that parity forbids. The 4f electrons of Dy are held in the core, so every transition from or to them is missing, and the real crystal can absorb light below these onsets.", "The onsets share the error of HSE06's gap. In our tests on six semiconductors with 4f electrons in the core, HSE06's gap was narrower than the measured one, mostly an edge of absorption, by 0.35 eV on average and by up to 0.6.", "The remaining notes are on the crystal's structure and ground state.", "A real form can lie above another if it is made at high pressure or temperature. DFT can also misrank two forms, as r²SCAN puts rutile above anatase, and hcp Co above bcc.", "Dy is calculated as trivalent, with its 4f electrons held in the core, so their moment and levels are left out. Its PAW file is pslibrary's, regenerated with an added f projector that was set by agreement with VASP.", "The gap in r²SCAN is usually too narrow, but the 4f levels that are left out, above all Pr's and Tb's, can really lie inside a wide gap, and make the real one narrower still.", "The ground state's values with spin–orbit coupling are our DFT code's without it, plus the changes that VASP finds in r²SCAN, since our DFT code can't add it with our PAW files that hold 4f electrons in the core."], "structure": {"cell": {"a": 8.605}, "sites": [["Ba", "8c", 0.25, 0.25, 0.25], ["Dy", "4a", 0, 0, 0], ["Bi", "4b", 0.5, 0.5, 0.5], ["O", "24e", 0.2571, 0, 0]], "relaxed_in": "r²SCAN", "starting_structure": "a measured one from the Crystallography Open Database"}, "values": {"refractive_index_at_long_wavelengths": 2.02, "electronic_permittivity": 4.07, "refractive_index_at_589_nm": 2.07, "abbe_number": 27, "onset_of_direct_absorption_at_1_per_μm_eV": 4.28, "onset_above_band_gap_eV": 0.51, "onset_of_direct_absorption_at_10_per_μm_eV": 4.61, "direct_absorption_at_589_nm_per_μm": 0, "efficiency_of_an_ideal_solar_cell_0.5_μm_thick_by_direct_absorption_percent": 0.0}, "ground_state": {"method": "r²SCAN", "program": "our DFT code", "energy_above_hull_meV_per_atom": 6, "magnetic_order_without_4f_moments": "none"}, "notes_on_the_results": {"notes": ["Every transition is moved up by 1.00 eV, which makes the least direct gap 3.77 eV, as in HSE06. That is also its band gap.", "The transition across r²SCAN's least direct gap, at Γ, is forbidden or nearly so: its Kane energy 2|p|²/m is under 0.01 eV. The first transition at that point whose mean Kane energy is 1 eV or more lies 0.51 eV higher.", "Direct absorption that is under 1 per μm, but can still matter in a thick piece, begins at the least direct gap of 3.77 eV.", "Up to 11 eV, the mean ε₂, smoothed, has peaks of 4.7 at 5.0 eV and 7.2 at 7.8 eV.", "The remaining notes are on the crystal's structure and ground state.", "The crystal lies 6 meV per atom above another structure of this formula, one built by analogy with a form of Ba₂TbBiO₆, in space group C2/m."], "on_the_method": {"known_error": "We have no test with 4f electrons held in the core, and in our tests on 54 other crystals with direct gaps over 1.2 eV, it missed the refractive index measured below the gap by 3% on average."}}, "run_times": {"this_property": ["Our DFT code, HSE06 single point (10 atoms, 4×4×4 k-mesh): 14 s on 16 vCPUs (AMD EPYC).", "Our DFT code, r²SCAN single point with independent-particle optics, 2 runs (10 atoms, 5×5×5 k-mesh): 6 s (1 k-point for the optics, 33 empty bands) and 75 s (49 empty bands) on 4 vCPUs (AMD EPYC).", "Together these used 9.1 vCPU-minutes."]}}